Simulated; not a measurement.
{"formula": "Ba2PdPt3Sb4", "space_group": "P-4m2", "property": "Bader charges", "method": {"name": "r²SCAN, with Bader's analysis of the density", "program": "our DFT code", "known_error": "In our tests on over 100 crystals, our DFT code's and VASP's mean charges of an element differed by 0.01 e in the median, and by about 0.3 e at most, in perchlorates, where our DFT code's match a calculation with all the electrons."}, "notes": ["Sites are numbered by element in the order of the structure's list, and are given only where an element's atoms differ by 0.05 e or more.", "A Bader charge is not an oxidation state: in a salt it's usually smaller, and in an alloy it also counts how the atoms share the space.", "Our own script averages the atoms' charges, and gives any maximum of the density on a bond between two like atoms of a non-metal or metalloid to those atoms.", "Electrons between the atoms, as in an electride, count as an atom's unless the density has a maximum there.", "The values leave out spin–orbit coupling."], "structure": {"cell": {"a": 4.788, "c": 10.625}, "sites": [["Ba", "2g", 0, 0.5, 0.2444], ["Pd", "1a", 0, 0, 0], ["Pt", "1b", 0.5, 0.5, 0], ["Pt", "2g", 0, 0.5, 0.6187], ["Sb", "1c", 0.5, 0.5, 0.5], ["Sb", "1d", 0, 0, 0.5], ["Sb", "2g", 0, 0.5, 0.8758]], "relaxed_in": "r²SCAN", "starting_structure": "a calculated one from the Alexandria database"}, "values": {"mean_charges_e": {"Ba": 1.31, "Pd": -0.48, "Pt": -1.03, "Sb": 0.24}, "charges_of_unlike_sites_e": {"Pt1": -0.9, "Pt2": -1.09, "Sb1": 0.34, "Sb2": 0.35, "Sb3": 0.13}, "mean_basin_volumes_Å3": {"Ba": 25.4, "Pd": 21.5, "Pt": 25.5, "Sb": 23.7}}, "ground_state": {"method": "r²SCAN", "program": "our DFT code", "energy_above_hull_meV_per_atom": 0, "magnetic_order": "none"}, "run_times": {"this_property": ["Our DFT code, r²SCAN single point with Bader charges (10 atoms, 384 k-points): 42 s on 4 vCPUs (AMD EPYC)."]}}